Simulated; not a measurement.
{"formula": "Zr2AsP", "space_group": "P6_3/mmc", "property": "Bader charges", "method": {"name": "r²SCAN, with Bader's analysis of the density", "program": "our DFT code", "known_error": "In our tests on over 100 crystals, our DFT code's and VASP's mean charges of an element differed by 0.01 e in the median, and by about 0.3 e at most, in perchlorates, where our DFT code's match a calculation with all the electrons."}, "notes": ["A Bader charge is not an oxidation state: in a salt it's usually smaller, and in an alloy it also counts how the atoms share the space.", "Our own script averages the atoms' charges, and gives any maximum of the density on a bond between two like atoms of a non-metal or metalloid to those atoms.", "Electrons between the atoms, as in an electride, count as an atom's unless the density has a maximum there."], "structure": {"cell": {"a": 3.757, "c": 12.734}, "sites": [["Zr", "4f", "1/3", "2/3", 0.6119], ["As", "2c", "1/3", "2/3", 0.25], ["P", "2a", 0, 0, 0]], "relaxed_in": "r²SCAN", "starting_structure": "a calculated one from the Alexandria database"}, "values": {"mean_charges_e": {"Zr": 1.68, "As": -1.49, "P": -1.88}, "mean_basin_volumes_Å3": {"Zr": 14.0, "As": 26.4, "P": 23.5}}, "ground_state": {"method": "r²SCAN", "program": "our DFT code", "energy_above_hull_meV_per_atom": 0, "magnetic_order": "none"}, "run_times": {"this_property": ["Our DFT code, r²SCAN single point with Bader charges (8 atoms, 676 k-points): 14 s on 4 vCPUs (AMD EPYC)."]}}